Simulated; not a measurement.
{"formula": "CoBr2", "space_group": "P2_1/m", "property": "relaxed structure and ground state", "method": {"name": "PBEsol", "program": "dft", "in_general": "The crystal is relaxed with density functional theory in a plane-wave PAW code, using PBEsol, a GGA functional, with spin. DFT starts from a learned potential's guess (PET-MAD or PET-OMat) where that lies near the starting structure, and from the starting structure too where the guess goes far. A few collinear magnetic orders are tried wherever a moment survives, and the relaxation keeps the starting symmetry unless such an order lowers it. All this is at 0 K, for perfectly ordered crystals, without zero-point energy, spin–orbit coupling, a Hubbard U or long-range dispersion forces."}, "caution": "Some of these results are doubtful; see the notes after them.", "structure": {"cell": {"a": 6.027, "b": 3.624, "c": 6.463, "beta": 90.78}, "sites": [["Co", "2e", 0.2142, 0.25, 0.4985], ["Br", "2e", 0.5942, 0.25, 0.7067], ["Br", "2e", 0.9037, 0.25, 0.2585]], "relaxed_in": "PBEsol", "starting_structure": "a calculated one from the Materials Project", "before_relaxation": {"space_group": "P-3m1", "cell": {"a": 3.743, "c": 6.413}, "sites": [["Co", "1a", 0, 0, 0], ["Br", "2d", "1/3", "2/3", 0.222]]}}, "values": {"volume_Å3_per_atom": 23.53, "density_g_per_cm3": 5.15, "formation_energy_eV_per_atom": -0.264, "band_gap_eV": 0.27, "least_direct_gap_eV": 0.27, "magnetic_order": "antiferromagnetic", "net_spin_moment_μB_per_formula_unit": 0.0, "largest_atomic_spin_moment_μB": 2.33}, "notes_on_the_results": {"notes": ["Relaxed CoBr₂: space group P2_1/m, 6 atoms in the primitive cell, 23.53 Å³ per atom, 5.15 g/cm³", "The crystal began in space group P-3m1 with 3 atoms in the primitive cell, and lost some of that symmetry.", "Neighbours: Co has 6 Br at 2.41 to 2.64 Å [CoBr₆ octahedron, angles 82 to 100°]. Br1 has 3 Co (2 at 2.53 and 1 at 2.64 Å). Br2 has 3 Co (1 at 2.41 and 2 at 2.51 Å). The shortest Co–Co distance is 3.15 Å.", "The strongest bonds, judged by their lengths, form layers, and the shortest contact between those is Br–Br at 3.99 Å.", "Formation energy: −0.264 eV per atom, from ferromagnetic hcp Co (space group P6_3/mmc) and solid Br₂ (space group Cmce).", "Magnetism: antiferromagnetic, with no net moment. Spins are parallel out to 3.62 Å, and opposed in all of the Co–Co pairs at 3.89 Å. The spins form (100) layers 2.6 to 3.4 Å apart, two up and two down. The moments within atomic spheres, whose radii are about 0.4 of each atom's shortest bond and so grow with it, are Co ±2.33, Br1 ±0.07, Br2 ±0.19 μB.", "This is the lowest state found from 13 collinear starts. On the structure to which parallel spins first relaxed, rougher runs with fewer k-points give the states these energies in meV per Co, by the share of Co–Co pairs that are opposed: none at 3.62 Å, none at 6.28 Å and all at 6.35 Å, −7.3; this order (1/3 at 3.62 Å, 2/3 at 6.28 Å and none at 6.35 Å), −3.8; parallel, 0; 2/3 at 3.62 Å, 1/3 at 6.28 Å and none at 6.35 Å, +6.2. With each relaxed and with the full k-points, this state lies 27 meV per Co below parallel spins. The order that is lowest in the list ends 73 meV per Co above this one. It seems to lack the change of structure that this one has. So that difference may be no coupling of the spins, and the pattern of the opposed spins is in doubt. The list leaves out further states, from +6.4 up.", "This order ends lower than in the list, after a relaxation that strains the crystal by up to 4.1% and shifts atoms by up to 0.23 Å.", "Parallel spins gain 54 meV per Co on leaving the crystal's symmetry, under which the electrons share a degenerate level's orbitals equally. That comes from filling some of those orbitals rather than others, together with the distortion, and mostly from the filling if the atoms hardly move. The comparison of the orders allows for it.", "Band gap (PBEsol): 0.27 eV, direct. That is in the zone of the magnetic cell, which is twice as large as the crystal's primitive cell and folds its bands."], "on_the_method": {"caveats": ["The order that is lowest in the list ends 73 meV per Co above this one. It seems to lack the change of structure that this one has. So that difference may be no coupling of the spins, and the pattern of the opposed spins is in doubt."]}}, "run_times": {"this_calculation": ["PBEsol single point, 18 runs: from 1 s (3 atoms, 288 k-points, light settings) to 2.5 min (12 atoms, 128 k-points, spin-polarised, light settings) on 4 vCPUs (Intel Xeon), summing to 8.4 min.", "PBEsol relaxation, 4 runs (3 atoms): from 9 s (756 k-points, 5 steps) to 62 s (600 k-points, 11 steps) on 4 vCPUs (Intel Xeon), summing to 2.9 min.", "PBEsol relaxation, 11 runs (spin-polarised): from 14 s (3 atoms, 3,564 k-points, 3 steps) to 21 min (12 atoms, 1,152 k-points, 2 steps) on 16 vCPUs (Intel Xeon), summing to 67 min.", "PBEsol single point with band energies, 2 runs (12 atoms, 1,152 k-points, spin-polarised): 47 s (bands at 20 k-points) and 57 s (bands at 150 k-points) on 16 vCPUs (Intel Xeon).", "Together these used 19 vCPU-hours."]}}